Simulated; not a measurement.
{"formula": "Sr2MgPtO6", "space_group": "R-3", "property": "band gap", "method": {"name": "HSE06, without phonons or spin–orbit coupling", "program": "dft", "known_error": "In our one test on a magnet of a 4d or 5d metal HSE06's gap was about 2 eV wider than the measured one, and in 44 magnetic insulators of 3d metals it missed by 0.7 eV on average."}, "notes": ["The least direct gap is taken within one spin.", "HSE06's band edges were sought on its k-mesh, at points where the ground state's bands lie at or near their edges, and where its own levels pointed to a narrower gap. So a place that symmetry doesn't fix is usually taken from those bands, and is only rough.", "HSE06 with spin–orbit coupling isn't set up here for magnets.", "Spin–orbit coupling, which is left out, may change this gap.", "Coordinates of k are in the reciprocal axes of the conventional cell.", "The remaining notes are on the crystal's structure and ground state.", "Without a U, r²SCAN can turn an insulating oxide or halide with moments into a metal.", "The magnetic orders were compared without spin–orbit coupling, which is strong on Pt, and can change which is lowest.", "r²SCAN can give a metal moments that are too large, or that the real one lacks, and can choose the wrong order."], "caution": "Some of these results are doubtful; see the notes after them.", "values": {"band_gap_eV": 0.44, "gap_type": "indirect", "valence_top_at": "near k = (0.24, 0.44, 0.35)", "conduction_bottom_at": "Γ", "least_direct_gap_eV": 0.71, "least_direct_gap_at": "Γ", "band_gap_with_spin_orbit_eV": null, "sizes_of_the_largest_moments_within_atomic_spheres_μB": {"Pt": 0.66, "O": 0.17}}, "structure": {"cell": {"a": 5.608, "c": 13.559}, "sites": [["Sr", "6c", 0, 0, 0.25], ["Mg", "3a", 0, 0, 0], ["Pt", "3b", 0, 0, 0.5], ["O", "18f", 0.0088, 0.4626, 0.2485]], "relaxed_in": "r²SCAN", "starting_structure": "a calculated one from the Open Quantum Materials Database"}, "ground_state": {"method": "r²SCAN", "program": "dft", "energy_above_hull_meV_per_atom": 0, "band_gap_eV": 0.0, "band_gap_with_spin_orbit_eV": 0.0, "magnetic_order": "ferromagnetic", "kind_of_order_is_decided_in_this_method": false}, "notes_on_the_results": {"notes": ["Both edges belong to the minority spin.", "HSE06 can hold up moments and open a false gap in a compound of a 4d or 5d metal that is really a metal, as many ruthenates and molybdates are.", "The remaining notes are on the crystal's structure and ground state.", "The magnetic order is undecided, since the lowest states are too close to rank with confidence.", "By the formula's charges, its Pt has four 5d electrons, and in an octahedron spin–orbit coupling usually leaves such an ion with no moment (J = 0). So the real crystal may well have no moments on Pt, and no order of them. In our tests K₂OsBr₆ and Ba₂YIrO₆ kept their moments even with the coupling, though both are really non-magnetic (Warzanowski et al., doi:10.1103/PhysRevB.108.125120, 2023; and Hammerath et al., arXiv:1707.06027, 2017)."]}, "run_times": {"this_property": ["HSE06 single point with band energies, 2 runs (10 atoms, 5×5×5 k-mesh, spin-polarised): 53 s (bands at 3 k-points) and 59 s (bands at 10 k-points) on 16 vCPUs (AMD EPYC).", "PBEsol+U single point, 4 runs (10 atoms, 3×3×3 k-mesh, spin-polarised): 6 to 9 s each on 4 vCPUs (AMD EPYC), summing to 30 s.", "PBEsol+U search for the lowest filling of the orbitals (10 atoms, 3×3×3 k-mesh, spin-polarised, light settings): 31 s on 4 vCPUs (AMD EPYC).", "HSE06 single point with band energies (10 atoms, 5×5×5 k-mesh, bands at 10 k-points, spin-polarised): 3.8 min on 16 vCPUs (AMD EPYC).", "Together these used 95 vCPU-minutes."]}}